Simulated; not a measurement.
{"step": "AlH(CH3)2* → Al(CH3)2* + H*", "covered_by": "acac*, 5 in the cell, or 2.5 a nm²", "abbreviations": {"acac": "acetylacetonate, C5H7O2"}, "face": "Al₃Sc(111)", "about": "Part of a network of reactions for the thermal atomic layer deposition of Al3Sc on itself. The slab was cut from the crystal at rev-vdW-DF2's lattice (a = 4.094 Å), and is 7.3 Å thick, with its lowest 50% of atoms held and Al and Sc outermost. In rev-vdW-DF2 it had the lowest surface energy of 9 endings of 5 low-index faces that aren't polar, each in its smallest cell, at chemical potentials midway between those of the film's equilibria with its two neighbouring solids. In rev-vdW-DF2's tests of this slab with Cl, CO and an adatom, a finer k-mesh than the energies' moved an energy of adsorption by up to 0.03 eV (2.3%), a wider cell (where the site was the same) by 0.04 eV (2.8%), and more held layers by 0.11 eV (7.6%), where the percentages are of those energies' mean size.", "method": "Plane-wave PAW DFT in our DFT code. rev-vdW-DF2 made the structures and vibrations, from starts that learned potentials proposed, and r²SCAN+rVV10, optB88-vdW and RPBE are single points on those structures. optB88-vdW is close kin to rev-vdW-DF2, so their agreement shows little. RPBE has no dispersion, so it binds large fragments too weakly, to the slab and to each other. A star marks what is adsorbed. Energies are electronic, with no zero-point energy unless they say so. PET-MAD ran with D3 dispersion. The slab is Al84Sc28, with its lowest 56 atoms held, in a cell of 2.03 nm² by 25 Å, with a dipole correction. Its k-mesh is 2×2 shifted for structures and 2×2 shifted for energies, which are extrapolated from a Gaussian smearing of 0.2 eV. Each energy had a search for lower electronic states. rev-vdW-DF2's also tested for a magnet, and the other methods have spin only where it found one. In a bond or a structure the slab's atoms are marked (s) and the layer's (l), and z is from the slab's highest atom under the layer alone. Atoms count as bonded within 1.22 times the sum of their covalent radii plus 0.1 Å, and hollows of different stacking aren't told apart. Wavenumbers are with the slab held still, so by the reduced mass the stretch of a bond to one of its atoms is too low, by up to about half where that atom is much the lighter. The layer is held still too, so the stretch of a heavy atom's bond to one of its light atoms can be several times too low. The layer's copies are spectators, and whatever the equation names is added to them. Every structure has that same count, which stay whole on the slab but are arranged anew, and its energy is taken against the layer alone, as its own search arranged it, which needn't be the lowest way. What is added can squeeze the spectators into the rest of a small cell, which can cost more than on a wide face at this coverage. Only a metal atom that is added, bare or in a complex, may bond to spectators, and not if one of its ligands is their like. Any other bond to one counts as another species, and so as another step. Whether such a layer would form, or last at a process's temperature, isn't tested here. Each reactant and product is at its lowest found, in a cell of its own with the whole layer. But AlH(CH3)2* was sought by landing the free molecule, so a lower form may lie behind a barrier. A path may pass through such a form, and the values still count from the given one.", "the_layer_alone_in_rev-vdW-DF2": {"copies_by_their_bonds": {"C to 1 Al; O to 1 Al and 1 Sc (×2)": 3, "C to 1 Al; O to 1 Al and 1 Sc; O to 2 Al and 1 Sc": 1, "O to 1 Al and 1 Sc; O to 1 Sc": 1}}, "search": "The learned potential PET-MAD began 18 scans and 40 guesses with the bonds half made, tried tops in 64 further arrangements of the spectators, and refined the lowest. DFT tried 3 of its lowest paths, and a lower one may exist. Moves between sites, of the spectators too, are taken to be faster than the step.", "known_errors": ["Against 15 barriers of small molecules on Ru, Rh, Ir and NiAl, derived from measurements (three are those of functionals that match molecular beams, one of them RPBE), the mean absolute error was 0.41 eV (46% of the mean size) in rev-vdW-DF2, 0.50 (55%) in r²SCAN+rVV10, 0.35 (39%) in optB88-vdW and 0.16 (18%) in RPBE. On average rev-vdW-DF2 put the 7 from the gas 0.56 eV (77%) too low, the 5 splittings on the surface 0.29 eV (31%) too low and the 3 recombinations 0.28 eV (22%) too high. In rev-vdW-DF2, 29 differences between them of over 0.2 eV (0.87 on average) were 58% off, and 86% had the right sign. So rev-vdW-DF2 missed our pass mark (0.2 eV and 25%, with differences under 50% off and 85% right in sign). RPBE met it. Trends between faces are barely tested. No measured case had a halogen, a precursor or a large ligand, or was on Mo or a silicide.", "In all 26 whole reactions that were checked against tabulated enthalpies (of metal halides, carbonyls and RuO₄), all four methods put the way from the gaseous precursor to the film too far uphill, by a mean 1.6 to 1.9 eV a molecule (47% to 57% of the mean size). Their spread doesn't show this error, and how it's shared among the steps is unknown.", "That check is of clean faces. Among spectators only two values were checked, water's binding among O on Ru and CO's barrier to burning among O on Rh (with 0.44 of a layer, against the measured 0.5), and the mean absolute error was 0.18 eV (20% of the mean size) in rev-vdW-DF2, 0.33 (37%) in r²SCAN+rVV10, 0.18 (21%) in optB88-vdW and 0.27 (30%) in RPBE. These are too few for a pass.", "A lower arrangement may exist. A fragment that is no step's reactant has seldom had such a start.", "Of 161 random states and tops on covered faces, a search twice as long from another seed found one lower by over 0.1 eV for 29 (18%), by 1.12 eV at most, and only a higher one for 25. It found one for 1 of the 2 that had none.", "In 14 random cases with no spin in the narrower cells, VASP's r²SCAN+rVV10 gave the saddles' heights over their two ends within 0.008 eV of this program's on average (1.0% of their mean size), and 0.04 eV at worst."], "outcome": "The top is a saddle that was converged on DFT's forces, with a negative curvature along its mode. DFT relaxations from its two sides gave the structures before and after it. Those could stop at 0.05 eV/Å, so either may be a shelf and no true minimum.", "top_above_the_reactants_eV": {"covered": {"rev-vdW-DF2": 0.27, "r²SCAN+rVV10": 0.22, "optB88-vdW": 0.34, "RPBE": -0.37, "range": "0.71 eV, 237% of their mean size (0.12 eV without RPBE)"}, "clean": {"rev-vdW-DF2": 0.0, "r²SCAN+rVV10": 0.0, "optB88-vdW": 0.01, "RPBE": 0.0}}, "top_above_the_free_molecule_eV": {"covered": {"rev-vdW-DF2": -1.11, "r²SCAN+rVV10": -1.04, "optB88-vdW": -1.1, "RPBE": -1.03, "range": "0.08 eV, 7% of their mean size (0.07 eV without RPBE)", "signs": "agree"}, "clean": {"rev-vdW-DF2": -1.62, "r²SCAN+rVV10": -1.81, "optB88-vdW": -1.59, "RPBE": -0.89}}, "top_above_the_products_eV": {"covered": {"rev-vdW-DF2": 0.92, "r²SCAN+rVV10": 1.04, "optB88-vdW": 1.08, "RPBE": 0.3, "range": "0.78 eV, 93% of their mean size (0.16 eV without RPBE)"}, "clean": {"rev-vdW-DF2": 0.3, "r²SCAN+rVV10": 0.33, "optB88-vdW": 0.31, "RPBE": 0.31}}, "reaction_energy_eV": {"covered": {"rev-vdW-DF2": -0.65, "r²SCAN+rVV10": -0.82, "optB88-vdW": -0.74, "RPBE": -0.68, "range": "0.17 eV, 24% of their mean size (0.17 eV without RPBE)", "signs": "agree"}, "clean": {"rev-vdW-DF2": -0.3, "r²SCAN+rVV10": -0.33, "optB88-vdW": -0.31, "RPBE": -0.32}}, "rise_of_the_top_from_the_clean_face_eV": {"rev-vdW-DF2": 0.52, "r²SCAN+rVV10": 0.76, "optB88-vdW": 0.49, "RPBE": -0.14, "range": "0.90 eV, 188% of their mean size (0.27 eV without RPBE)", "signs": "differ, but only by RPBE's"}, "entrance": "PET-MAD pressed the molecule through the layer onto the slab and lifted it off in several ways, and DFT relaxed only the highest point of the lowest one or two, with the height of its centre held and springs that keep its bonds from stretching far, which can raise it. A point whose layer then moved by over 0.8 Å is passed over, so the easiest way in may be lower. It lay 5.3 Å from the slab, and at -0.18 eV against the free molecule in rev-vdW-DF2. So no clear barrier over the gas was seen, but the potential may hide one further in. The layer moved by up to 0.7 Å in that relaxation, so a point further in may lie higher.", "rates": {"about": "By transition-state theory, at kT/h over the highest in free energy of the top and the two sides, with no tunnelling, diffusion or count of equivalent paths. Where two fragments meet, a constant is per site, and is to be multiplied by both coverages. The adsorbate's atoms vibrate harmonically on a rigid slab, with imaginary modes and those under 50 cm⁻¹ raised to that, which understates the entropy of what is loosely bound. They leave out the layer's own vibrations and the entropy of its arrangements.", "°C": [200, 300, 400], "forward": {"rev-vdW-DF2_zero_point_change_to_the_top_eV": -0.06, "rev-vdW-DF2_prefactor_over_the_top_at_300_°C_per_s": "3.5e+12", "log10_rate_constant_per_s": {"rev-vdW-DF2": [10.3, 10.7, 11.0], "r²SCAN+rVV10": [10.8, 11.1, 11.4], "optB88-vdW": [9.5, 10.1, 10.5], "RPBE": [13.0, 13.1, 13.1], "range": [3.5, 3.0, 2.6], "range_without_RPBE": [1.3, 1.0, 0.9]}}, "backward": {"rev-vdW-DF2_zero_point_change_to_the_top_eV": -0.07, "rev-vdW-DF2_prefactor_over_the_top_at_300_°C_per_s": "2.1e+13", "log10_rate_constant_per_s": {"rev-vdW-DF2": [4.2, 5.9, 7.0], "r²SCAN+rVV10": [2.9, 4.8, 6.1], "optB88-vdW": [2.5, 4.4, 5.8], "RPBE": [6.6, 8.0, 8.9], "range": [4.1, 3.6, 3.1], "range_without_RPBE": [1.7, 1.5, 1.2]}}, "from_the_gas": {"about": "Of an ideal gas that is trapped at every collision, and then either leaves or takes this step, on 15 sites a nm². It assumes a free way to where the path begins, which may be a ready hole in the layer, so the real chance may be orders of magnitude lower.", "collisions_per_site_and_s_at_10_Pa": [11000.0, 9600.0, 8900.0], "log10_chance_per_collision_if_the_way_in_is_free": {"rev-vdW-DF2": [0.0, 0.0, 0.0], "r²SCAN+rVV10": [0.0, 0.0, 0.0], "optB88-vdW": [0.0, 0.0, 0.0], "RPBE": [0.0, -0.3, -0.7], "range": [0.0, 0.3, 0.7], "range_without_RPBE": [0.0, 0.0, 0.0]}}}, "in_rev-vdW-DF2": {"apart": {"AlH(CH3)2*": "Al to 2 Al and 1 Sc; H to 1 Sc", "Al(CH3)2*": "no bond to the slab; Al to a spectator's O; Al to a spectator's C", "H*": "H to 2 Al and 1 Sc"}, "along_the_path": {"before": {"eV_against_the_top_on_the_structures_mesh": -0.04, "parting_Al1–H10_Å": 1.79, "bonded": "Al to 2 Al and 1 Sc; C to 1 Sc; H to 1 Al"}, "top": {"eV_against_the_top_on_the_structures_mesh": 0.0, "parting_Al1–H10_Å": 2.12, "bonded": "Al to 2 Al and 1 Sc; H to 1 Al"}, "after": {"eV_against_the_top_on_the_structures_mesh": -0.08, "parting_Al1–H10_Å": 2.69, "bonded": "Al to 2 Al and 1 Sc; H to 2 Al and 1 Sc"}}, "at_the_top": {"bonds_to_the_slab_Å": {"Al1–Al(s)": [2.67, 2.73], "Al1–Sc(s)": [2.94], "H10–Al(s)": [1.72]}, "own_bonds_Å": {"Al1–C2": 1.98, "Al1–C6": 2.02}, "bader_charge_e": -0.84, "bader_charges_e": {"Al1": 1.51, "C2": -0.68, "C6": -0.74}, "work_function_eV": {"the_layer_alone": 3.25, "with_it": 2.93}, "wavenumbers_cm-1": "224i 90 118 122 139 159 172 212 243 258 534 575 581 617 627 684 710 1149 1207 1348 1381 1388 1396 1399 2824 2911 2924 2972 2981 3012", "to_the_nearest_spectators_Å": ["H8–H(l) 2.60", "H10–O(l) 2.63", "H5–C(l) 2.98"], "structure_Å": "Al1 0.00 0.00 1.85; C2 -1.22 0.08 3.40; H3 -0.93 0.92 4.06; H4 -1.17 -0.84 4.01; H5 -2.27 0.23 3.10; C6 1.89 -0.14 2.53; H7 2.09 0.81 3.07; H8 1.86 -0.96 3.27; H9 2.81 -0.32 1.93; H10 -1.04 1.63 1.00; Sc(s) 1.99 -0.41 -0.27; Al(s) -0.07 1.52 -0.41; Al(s) -0.74 -1.38 -0.31; H(l) 4.06 -2.34 3.07; O(l) -0.71 4.22 1.31; C(l) -4.32 -1.91 3.45"}}, "notes": ["Al(CH3)2* is bound differently on the clean face (Al to 2 Al and 1 Sc; C to 1 Sc), so the two faces' values are of unlike states.", "Some of the clean face's values are from a cell of another width.", "Where a top lies below the reactants or the products, the barrier is only the rise to the higher of those."], "doubts": ["Some of these results are doubtful; see the notes after them."], "notes_on_the_results": {"doubts": ["In rev-vdW-DF2 1 of 6 starts of AlH(CH3)2* on the clean face didn't stay as they were. The lowest of those became Al(CH3)2* + H*, 0.02 eV below the given state, which may be short-lived."]}, "run_times": ["a search for a fragment's layers with the learned potential PET-MAD (252 atoms): 11,792 s on 16 vCPUs (AMD EPYC).", "anneals by molecular dynamics, and relaxations with a learned potential, and not DFT (182 atoms): 120 s on one shared H100.", "relaxations with a learned potential, and not DFT (182 atoms): 3 s on one shared H100.", "rev-vdW-DF2 relaxation of a slab in our DFT code, 5 runs (182 atoms): 227 to 508 s each on 16 vCPUs (AMD EPYC).", "rev-vdW-DF2 single point on a slab in our DFT code, with a search for lower electronic states, 4 runs (182 to 192 atoms): 84 to 181 s each on 16 vCPUs (AMD EPYC, Intel Xeon).", "a search for a fragment's poses with the learned potential PET-MAD (122 atoms): 1,360 s on 16 vCPUs (AMD EPYC).", "a search for a step's saddles with the learned potential PET-MAD, 2 runs (122 to 192 atoms): 1,646 to 1,742 s each on 16 vCPUs (AMD EPYC).", "a search for a fragment's poses among spectators with the learned potential PET-MAD (192 atoms): 3,132 s on 16 vCPUs (Intel Xeon).", "rev-vdW-DF2 search for a saddle and its ends in our DFT code, with the learned potential PET-MAD choosing the steps (192 atoms): 1,527 s on 16 vCPUs (Intel Xeon).", "r²SCAN+rVV10 single point on a slab in our DFT code, with a search for lower electronic states, 2 runs (182 to 192 atoms): 177 to 263 s each on 16 vCPUs (Intel Xeon).", "optB88-vdW single point on a slab in our DFT code, with a search for lower electronic states, 2 runs (182 to 192 atoms): 55 to 61 s each on 16 vCPUs (AMD EPYC).", "RPBE single point on a slab in our DFT code, with a search for lower electronic states, 2 runs (182 to 192 atoms): 36 to 46 s each on 16 vCPUs (AMD EPYC).", "rev-vdW-DF2 force constants of an adsorbate by finite differences in our DFT code, 2 runs (192 atoms): 903 to 1,022 s each on 16 vCPUs (AMD EPYC)."]}